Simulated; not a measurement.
{"formula": "CaLa2Ag2Al7", "space_group": "R-3m", "property": "relaxed structure and formation energy", "method": {"name": "r²SCAN", "program": "dft", "known_error": "On alloys and other crystals with few anions or none in our tests, it missed measured formation enthalpies by 0.05 eV per atom and volumes by 1.5% on average."}, "notes": ["A learned potential took the relaxation's first steps, and DFT finished it. No distortion of lower symmetry was looked for, except any that an order of spins or orbitals brings, so the crystal may be unstable against one.", "The hull is built from a list of measured and predicted phases of these elements, in the same method. Most of those were relaxed by a learned potential and then loosely by DFT, which in a few left the potential's cell as it was.", "In our tests the cohesive energies of 22 transition metals missed by 0.4 eV per atom on average, and a compound carries its elements' errors in proportion.", "The states at the Fermi level are averaged over about 0.1 eV.", "A label such as Al1 counts that element's sites, in the structure's order.", "The formation energy is relative to fcc Ca, double hcp La, fcc Ag and fcc Al.", "Our list of phases has no other structure of this formula, so none was compared."], "values": {"formation_energy_eV_per_atom": -0.432, "energy_above_hull_meV_per_atom": 21, "cohesive_energy_eV_per_atom": 3.83, "band_gap_eV": 0.0, "states_at_fermi_level_per_eV_per_atom": 0.42, "unenhanced_sommerfeld_coefficient_mJ_per_K2_per_mol_of_atoms": 0.99, "density_g_per_cm3": 4.78, "volume_Å3_per_atom": 20.9, "magnetic_order": "none", "dimensions_of_bonding": 3, "is_polar": false, "nearest_neighbours_Å": {"Ag–Al": 2.69, "Al–Al": 2.78, "Ca–Ag": 3.28, "La–Al": 3.3}, "neighbours": {"Ca": "6 Ag at 3.28 Å, 12 Al at 3.58 Å and 2 La at 3.86 Å", "La": "12 Al (6 at 3.30, 3 at 3.34 and 3 at 3.35 Å), 3 La at 3.51 Å and 1 Ca at 3.86 Å", "Ag": "6 Al (3 at 2.69 and 3 at 2.76 Å), 3 Ca at 3.28 Å and 3 Ag at 3.28 Å", "Al1": "6 Al at 2.86 Å and 6 La at 3.34 Å [icosahedron]", "Al2": "2 Ag at 2.69 and 2.76 Å, 5 Al (2 at 2.78, 1 at 2.86 and 2 at 2.90 Å), 3 La (2 at 3.30 and 1 at 3.35 Å) and 2 Ca at 3.58 Å [icosahedron]"}, "lowest_mixture_of_other_formulas": [{"formula": "LaAgAl3", "space_group": "Cmcm", "share_of_atoms": 0.625, "formation_energy_eV_per_atom": -0.469, "structure_is_from": "Alexandria"}, {"formula": "Ca2AgAl3", "space_group": "P6_3/mmc", "share_of_atoms": 0.25, "formation_energy_eV_per_atom": -0.367, "structure_is_from": "Alexandria"}, {"formula": "LaAl2", "space_group": "Fd-3m", "share_of_atoms": 0.125, "formation_energy_eV_per_atom": -0.541, "structure_is_from": "the Materials Project"}], "energy_above_that_mixture_meV_per_atom": 21}, "structure": {"cell": {"a": 5.676, "c": 26.968}, "sites": [["Ca", "3a", 0, 0, 0], ["La", "6c", 0, 0, 0.1433], ["Ag", "6c", 0, 0, 0.336], ["Al", "3b", 0, 0, 0.5], ["Al", "18h", 0.1631, 0.8369, 0.2526]], "relaxed_in": "r²SCAN", "before_relaxation": {"source": "a calculated one from the Open Quantum Materials Database", "space_group": "R-3m", "cell": {"a": 5.686, "c": 26.961}, "sites": [["Ca", "3a", 0, 0, 0], ["La", "6c", 0, 0, 0.1429], ["Ag", "6c", 0, 0, 0.3359], ["Al", "3b", 0, 0, 0.5], ["Al", "18h", 0.1628, 0.8372, 0.2518]]}}, "notes_on_the_results": {"notes": ["No lower state came from starting with parallel or opposed spins."]}, "run_times": {"relaxation_and_ground_state": ["The learned potential PET-MAD, first guess at the structure, which DFT may not use (12 atoms): 12 s on 4 vCPUs (AMD EPYC).", "r²SCAN single point, 8 runs (12 atoms): from 12 s (200 k-points, light settings) to 96 s (196 k-points, spin-polarised, light settings) on 4 vCPUs, summing to 5.6 min.", "r²SCAN single point, 4 runs (24 atoms, spin-polarised, light settings): from 43 s to 56 s (both of those: 100 k-points) on 16 vCPUs, summing to 3.2 min.", "r²SCAN relaxation (12 atoms, 196 k-points, 5 steps): 25 s on 16 vCPUs (AMD EPYC).", "r²SCAN single point with band energies (12 atoms, 196 k-points, bands at 98 k-points): 11 s on 16 vCPUs (AMD EPYC).", "Together these used 84 vCPU-minutes."]}}